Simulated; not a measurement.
{"formula": "Sr2Sn(OH)8", "space_group": "P2_1/c", "property": "Mössbauer parameters", "of": {"nucleus": "119Sn"}, "method": {"name": "r²SCAN", "program": "dft", "known_error": "In our tests its isomer shifts missed 27 measured ones by 0.12 mm/s on average, and its splittings were typically a quarter off, and too large for tin(II)."}, "notes": ["The parameters are for atoms at rest. Velocities are for the γ ray of 23.87 keV. The splitting has the sign of eQVzz, for the excited level's tabulated quadrupole moment Q of −132 mb (Stone, IAEA, INDC(NDS)-0833, 2021).", "The isomer shift is against CaSnO₃ or SnO₂, from the density at the nucleus by a straight line that is fitted to the measured shifts of 27 sites. How well it ranks similar crystals hasn't been tested.", "Spin–orbit coupling is left out, which can move the gradients at and beside Sn. In our tests it moved some heavy elements' by next to nothing, and Bi's in Bi₂Se₃ by over half.", "Where the asymmetry is near 1, the signs and Vzz's axis say little.", "The remaining notes are on the crystal's structure and ground state.", "The gap in r²SCAN is typically 20 to 30% too narrow, by our tests."], "caution": "The crystal's structure or ground state is in some doubt; see the notes after the results.", "values": {"sites": {"Sn": {"isomer_shift_mm_per_s": 0.11, "quadrupole_splitting_mm_per_s": 0.38, "Vzz_1e21_V_per_m2": -4.02, "asymmetry": 0.94, "Vzz_axis": "towards a neighbouring O"}}}, "structure": {"cell": {"a": 5.998, "b": 11.065, "c": 6.102, "beta": 112.88}, "sites": [["Sr", "4e", 0.2738, 0.1294, 0.6044], ["Sn", "2a", 0, 0, 0], ["O", "4e", 0.0159, 0.1723, 0.8702], ["O", "4e", 0.1175, 0.5605, 0.2442], ["O", "4e", 0.3524, 0.0268, 0.2402], ["O", "4e", 0.4435, 0.7267, 0.4706], ["H", "4e", 0.144, 0.6997, 0.7365], ["H", "4e", 0.2397, 0.6241, 0.3257], ["H", "4e", 0.3624, 0.7416, 0.0673], ["H", "4e", 0.4231, 0.0858, 0.1686]], "relaxed_in": "r²SCAN", "starting_structure": "a measured one from the Crystallography Open Database"}, "ground_state": {"method": "r²SCAN", "program": "dft", "energy_above_hull_meV_per_atom": 0, "magnetic_order": "none"}, "notes_on_the_results": {"notes": ["By Löwdin's projections, Sn's valence shell holds 0.80 s and 1.42 p electrons, of which the p orbital along the axis of Vzz holds 0.49 electrons, and the two across it 0.47 each on average. These counts move charge from anions to cations, so they compare only between sites with like neighbours, and to about 0.03 electron. In our tests an imbalance of under 0.2 electron followed the gradient poorly. In a few test crystals an s electron was worth about +3.6 mm/s of shift, and a p electron −0.4.", "The remaining notes are on the crystal's structure and ground state.", "Learned potentials relaxed some other structures of this formula and put them higher, and DFT didn't calculate them, so one may still be lower."]}, "run_times": {"this_property": ["r²SCAN single point with electric field gradients (38 atoms, 126 k-points): 13 s on 16 vCPUs (AMD EPYC).", "r²SCAN single point (38 atoms, 126 k-points): 20 s on 16 vCPUs (AMD EPYC).", "Together these used 8.8 vCPU-minutes."]}}